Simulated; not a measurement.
{"defect": "interstitial H", "place": "2.3 Å into the amorphous Al₂SiO₅ from interface 2, the N face, (000-1), of GaN under Al₂SiO₅", "stack": "Al₂SiO₅ on GaN(0001)", "series": ["interstitial H in a stack of Al₂SiO₅ on GaN(0001), by its depth at interface 2, the N face, (000-1), of GaN under Al₂SiO₅"], "model": "The clean cell has 275 atoms and is 11.5 × 11.5 Å in the plane. It repeats 13 Å of GaN and 11 Å of amorphous Al₂SiO₅, with no vacuum. The cell is a periodic stack of 13 Å of GaN(0001), at its own r²SCAN lattice in the plane, and 11 Å of amorphous Al₂SiO₅, of about 2.8 g/cm³. The channel's two faces have 14 Ga–O, 7 N–Al, 5 N–Si, 3 N–H and 1 Ga–H bonds. The film has just enough oxygen to close every shell. The learned potentials NEP89 and PET-MAD melted the film and cooled it over about 110 ps, with restraints that kept the faces' chosen bonds, the layers and a small dipole, and kept it from crystallising. It was chosen from several such quenches for a clean gap and a weak field in the channel, in r²SCAN. r²SCAN made and undid 12 defects in it, to let it settle, and relaxed its atoms and its period. A real interface has many local structures, and this is only one model.", "method": "Plane-wave PAW DFT in our DFT code, with waves that fade out about a cutoff of 510 eV and end at 561, the one k-point (¼, ¼, ¼) and 0.01 eV of Gaussian smearing. The meta-GGA r²SCAN and the screened hybrid HSE06 each relaxed all the atoms, at a fixed lattice. The learned potential PET-MAD, which knows no charge, relaxed 74 starts near this site and proposed 32 forms. Rough neutral single points, and then the relaxed states' orbitals, suggested which charges could be stable with the Fermi level between about -0.9 and 4.8 eV on HSE06's scale below. No charge past ±4 was tried, nor past ±2 in a cell that differs from the clean one only by an O atom or an added H. r²SCAN relaxed the likeliest forms, and some that were built by rule, with the charge +1, 0 or −1. In each charge that it held, it also relaxed any new form among the lowest two that another learned potential found from those forms and 32 or more distortions. That search had two rounds, whose starts and forms are counted together, repeats included. The second had more and other distortions, and handed up to twice as many forms to r²SCAN. HSE06 relaxed the lowest of them and further starts, with the charge +1, 0 or −1. Each charge's lowest state was then solved again, in every functional, with a free spin and a search for lower electronic states. A charge counts only if it stays at the defect. Its periodic images are removed by this study's own solution of Komsa and Pasquarello's model, with a Gaussian charge and a fitted dipole between layers of calculated permittivity, lined up at the far atoms. As a check, HSE06 relaxed each state again in a cell of twice the area, without that search. A layer's band edges are calculated apart, in the same functional on a k-mesh, and lined up by the potential at its inner atoms. They are the bulk material's, and lack a thin layer's confinement, though a monolayer's are those of the lone sheet. A crystal's have r²SCAN's shift from spin–orbit coupling, which nothing else has, and a glass's lie in the tails of its bands. No energy has vibrations or temperature.", "known_errors": "Against 10 measured levels of dangling bonds at Si and SiC under SiO₂, HSE06 was 0.58 eV off on average (28% of the gap). That failed our check, as it did no better between like cases than predicting no change. On Si its +1/0 levels were on average 0.31 eV too low (28%), and its 0/−1 levels 0.13 eV too high (12%). On the hollow site, which was tried afterwards, its +1/0 level was 0.43 eV too low (13%), and its 0/−1 level 0.92 eV too high (28%). Against 46 measured levels of main-group defects in bulk crystals, placed in the middle of such stacks' channels, HSE06 gave a value for 43, and was 0.13 eV off on average (7% of the gap). That missed our marks, but beat predicting no change between like cases. Against 24 measured levels of transition metals placed likewise, HSE06 was 0.18 eV off on average (13% of the gap). That passed our check. Against 9 measured levels in insulators, which are less surely assigned, HSE06 gave a value for 7, and was 0.54 eV off on average (8% of the insulator's calculated gap), mostly too low. That missed our marks, but beat predicting no change between like cases. Against 36 measured valence offsets at insulators, HSE06 was 0.73 eV off on average (36% of their size), mostly too low. That missed our marks, but beat predicting no change between like cases. HSE06's isotropic hyperfine couplings were a median of 22% from 9 measured ones. That missed our marks, but beat predicting no change between like cases. A 4×4 k-mesh moved r²SCAN's formation energies of seven defects by up to 0.03 eV (about 1%) in a stack on Si that is 12 Å wide, and a Si vacancy's by 0.18 eV (about 5%) in one of 11 Å. The search for forms had one round unless the method says two, and it can miss a lower one, above all in a glass. After one round, a harder search put some charge over 0.1 eV lower in r²SCAN in 18 of 70 random defects, by 0.55 eV on average (19% of those formation energies) and up to 1.3. After two, a third round did so in 8 of 50 others, by 0.47 eV on average (23% of those formation energies) and up to 1.0. A state with fewer than two unpaired electrons had our DFT code's light search for lower electronic states, and its standard one lowered none of 180 such states. In 139 defects, VASP's r²SCAN levels on the same structures differed by 0.02 eV on average (0.8% of the first layer's HSE06 gap).", "notes": ["In HSE06's charge 0 the H is no atom or hydride, but still a proton on an anion, and each electron beyond charge +1 lies on the stack's own atoms beside it.", "The defect may have further levels in its own layer's wider gap, since a charge whose orbital lies in the bands of GaN can't be kept on it here.", "At a level outside the gap of GaN, one of the two charges would in time give its carrier to those bands. It stays at the defect here, since this thin cell's gap is wider or its own atoms hold it."], "conventions": "Edges, levels and orbitals count from each functional's own valence edge of GaN, where that layer comes nearest to the defect. A formation energy has the Fermi level there, and exchanges atoms with H₂ molecules. Atoms keep their numbers in the clean stack. The near atoms' places count from the defect's centre, with z across the layers. Each is at its periodic image nearest that, so a bond may cross the cell's edge. An IAO charge is an atom's charge in our DFT code's intrinsic atomic orbitals. A distortion includes any shift of whole layers against each other, which so small a cell can exaggerate.", "band_edges_eV": {"HSE06": {"GaN": {"valence": 0.0, "conduction": 3.21}, "amorphous Al₂SiO₅": {"valence": -0.91, "conduction": 4.8}}, "HISS": {"GaN": {"valence": 0.0, "conduction": 4.06}, "amorphous Al₂SiO₅": {"valence": -1.16, "conduction": 5.6}}, "TASK": {"GaN": {"valence": 0.0, "conduction": 3.11}, "amorphous Al₂SiO₅": {"valence": -0.73, "conduction": 5.79}}, "r²SCAN": {"GaN": {"valence": 0.0, "conduction": 2.36}, "amorphous Al₂SiO₅": {"valence": -0.67, "conduction": 3.94}}, "G₀W₀ from HSE06, in the bulk crystal, on HSE06's scale, with no like correction to the defect's levels": {"known_error": "G₀W₀'s edges aren't shown to be better than the hybrids'. It has no vertex terms or vibrations, its gap of Si is 1.41 eV, or 26% over the 1.12 measured at room temperature, and a start from r²SCAN made seven crystals' gaps 6 to 15% narrower.", "GaN": {"valence": -0.8, "conduction": 3.11}}}, "lowest held charges as the Fermi level rises through the gap of GaN": {"HSE06": ["+1", "−1"], "HISS": ["+1", "−1"], "TASK": ["+1", "−1"], "r²SCAN": ["+1", "−1"]}, "charge_transition_levels": [{"charges": "+1/0", "eV": {"HSE06": 4.29, "HISS": 4.76, "TASK": 3.8, "r²SCAN": 3.58}, "against GaN": {"over the conduction edge": ["HSE06", "HISS", "TASK", "r²SCAN"]}, "in_HSE06": {"both_charges_can_be_the_lowest": false, "mass_weighted_distortion_angstrom_root_u": 8.6, "note": "The two charges differ in their bonds, so the distortion and any relaxation energy include that rebonding, which may have a barrier.", "from the edges of GaN, eV": {"over_valence": 4.29, "under_conduction": -1.08}, "from the edges of amorphous Al₂SiO₅, eV": {"over_valence": 5.2, "under_conduction": 0.51}, "at the fixed atoms of charge 0": {"vertical_level_eV": 1.94, "relaxation_energy_eV": 2.35}, "eV in a cell of twice the area": 4.26}}, {"charges": "+1/−1", "eV": {"HSE06": 2.71, "HISS": 3.06, "TASK": 2.19, "r²SCAN": 2.05}, "against GaN": {"in the gap": ["HSE06", "HISS", "TASK", "r²SCAN"]}, "in_HSE06": {"both_charges_can_be_the_lowest": true, "mass_weighted_distortion_angstrom_root_u": 9.8, "note": "The two charges differ in their bonds, so the distortion and any relaxation energy include that rebonding, which may have a barrier.", "from the edges of GaN, eV": {"over_valence": 2.71, "under_conduction": 0.5}, "from the edges of amorphous Al₂SiO₅, eV": {"over_valence": 3.63, "under_conduction": 2.09}, "eV in a cell of twice the area": 2.7}}, {"charges": "0/−1", "eV": {"HSE06": 1.14, "HISS": 1.37, "TASK": 0.58, "r²SCAN": 0.51}, "against GaN": {"in the gap": ["HSE06", "HISS", "TASK", "r²SCAN"]}, "in_HSE06": {"both_charges_can_be_the_lowest": false, "mass_weighted_distortion_angstrom_root_u": 10.1, "note": "The two charges differ in their bonds, so the distortion and any relaxation energy include that rebonding, which may have a barrier.", "from the edges of GaN, eV": {"over_valence": 1.14, "under_conduction": 2.07}, "from the edges of amorphous Al₂SiO₅, eV": {"over_valence": 2.05, "under_conduction": 3.66}, "eV in a cell of twice the area": 1.14}}], "U = E(q+1) + E(q−1) − 2E(q), in eV, by q": {"0": {"HSE06": -3.15, "HISS": -3.39, "TASK": -3.22, "r²SCAN": -3.07}}, "agreement_of_the_functionals": {"formation_energies_of_one_sign": "3 of 3"}, "run_times": ["r²SCAN relaxation in our DFT code, 32 runs (275 to 276 atoms): 93 to 1,023 s each on 16 vCPUs (AMD EPYC, Intel Xeon, Intel Xeon 6975P-C, Intel Xeon Platinum 8488C).", "search of the defect's forms with the learned potential PET-MAD, 2 runs (276 atoms): 626 to 712 s each on 16 vCPUs (AMD EPYC).", "r²SCAN single point with a search for lower states in our DFT code, 4 runs (275 to 276 atoms): 134 to 423 s each on 16 vCPUs (AMD EPYC).", "r²SCAN rough single points on the proposed forms in our DFT code, 5 runs (276 atoms): 113 to 292 s each on 16 vCPUs (AMD EPYC, Intel Xeon).", "relaxations with a learned potential, and not DFT, 6 runs (276 atoms): 10 to 24 s each on one shared H100.", "HSE06 relaxation in our DFT code, 3 runs (275 to 276 atoms): 426 to 550 s each on 16 vCPUs (AMD EPYC, Intel Xeon, Intel Xeon 6975P-C).", "HSE06 single point with a search for lower states in our DFT code (275 atoms): 43 s on one H200.", "HSE06 relaxation in our DFT code (276 atoms): 544 s on 32 vCPUs (AMD EPYC).", "HSE06 single point with a search for lower states in our DFT code, 5 runs (276 atoms): 39 to 63 s each on one H100.", "HISS single point with a search for lower states in our DFT code, 4 runs (275 to 276 atoms): 54 to 78 s each on one H100.", "TASK single point with a search for lower states in our DFT code, 3 runs (276 atoms): 13 to 18 s each on one H100.", "TASK single point with a search for lower states in our DFT code (275 atoms): 131 s on 16 vCPUs (AMD EPYC).", "r²SCAN relaxation in our DFT code (275 atoms): 14 s on one H100.", "HSE06 relaxation in our DFT code (550 atoms): 34 s on one H200.", "HSE06 relaxation in our DFT code, 3 runs (551 atoms): 46 to 108 s each on one H100."]}